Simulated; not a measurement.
{"formula": "CaPd6Bi", "space_group": "P4/mmm", "property": "optical response and colour of a metal", "method": {"name": "r²SCAN", "program": "dft", "known_error": "In our tests on 21 metals, its reflectance near 633 nm missed the measured one by 4 percentage points in the median, but by 19 to 28 in copper, TiN and AuAl₂, and in an earlier test by 38 in VN."}, "notes": ["The spectrum is that of independent particles, without local fields or spin–orbit coupling. The free electrons' damping isn't calculated, but taken as 0.1 eV. The transitions between bands are smeared by 0.1 eV, and their lifetimes, which would smooth peaks and dips, are left out.", "A reflectance is a flat surface's at normal incidence, and the colour is that of its mirror reflection in daylight. They and ε are means over polarisations. The film is free-standing and has that mean ε, and the sunlight is AM1.5G. The sphere is far smaller than the wavelength, and a value for a range is a mean over photon energy.", "The lowest plasmon is taken as the first energy at which ε₁ rises through zero with an ε₂ under 2, or under 5 if that zero is sharp. The strongest peak of energy loss can lie far higher. Over 8 eV ε₁ often grazes zero, so the plasmon can be many eV wide, and another zero could have counted. Its energy hasn't been tested against measurement."], "caution": "The crystal's structure or ground state is in some doubt; see the notes after the results.", "values": {"unscreened_plasma_energy_of_free_electrons_eV": 3.75, "least_unscreened_plasma_energy_over_polarisations_eV": 3.7, "polarisation_of_plasmon_and_onset": "none, as they are those of the mean ε", "lowest_plasmon_eV": 9.6, "interband_onset_eV": null, "reflectance_percent": {"450 nm": 58, "550 nm": 60, "633 nm": 61, "650 nm": 61}, "permittivity_at_633_nm": {"ε1": -5.3, "ε2": 24}, "interband_ε2": {"0.5 eV": 28, "0.75 eV": 33, "1 eV": 29, "1.25 eV": 31, "1.5 eV": 41, "2 eV": 23, "3 eV": 10, "5 eV": 6.3}, "plasmonic_quality_−ε1/ε2_at_633_nm": 0.22, "colour_CIELAB": {"L*": 81, "a*": 0, "b*": 3, "C*": 3}, "sunlight_absorbed_by_an_opaque_piece_percent": 41, "daylight_through_a_10_nm_film_percent": 22, "width_of_hyperbolic_range_eV": 0.0, "absorption_of_a_small_sphere_in_water_um2_per_um3": {"400 to 700 nm": 17, "700 to 1350 nm": 3.8}, "mean_interband_ε2_from_800_to_2500_nm": 33}, "structure": {"cell": {"a": 5.736, "c": 4.147}, "sites": [["Ca", "1a", 0, 0, 0], ["Pd", "2f", 0, 0.5, 0], ["Pd", "4k", 0.2516, 0.2516, 0.5], ["Bi", "1c", 0.5, 0.5, 0]], "relaxed_in": "r²SCAN", "starting_structure": "a guess, made by putting other elements into another crystal's structure, and relaxing or resizing it with learned potentials"}, "ground_state": {"method": "r²SCAN", "program": "dft", "energy_above_hull_meV_per_atom": 16, "magnetic_order": "none"}, "notes_on_the_results": {"notes": ["The free electrons' plasma energy is 3.75 eV (3.7 across c and 3.8 along c). The mean ε₁ first rises through zero at 0.61 eV, but with an ε₂ of 37 that is too damped to count as a plasmon. The lowest zero that is sharp, or has little loss, is the plasmon at 9.60 eV.", "Up to 8 eV, the mean ε₂ of the transitions between bands has a local peak of 41 at 1.5 eV. It is already over 1 at 0.3 eV, the lowest energy that is looked at, so no onset is given. A clear window, in which it stays under 1 just above the plasmon, is looked for only where the plasmon lies under 5 eV.", "At 633 nm, by axis, ε is −9.0 + 26i across c and 2.1 + 20i along c. Depending on the polarisation, it reflects 65% across c and 52% along c, a contrast of 13 points.", "The absorption of a small sphere of it in water has no strong, clear peak between 0.5 and 5 eV, but rises to 69 μm² per μm³ by 5 eV. The sphere's plasmon needs ε₁ near −3.5 and a small ε₂.", "From 1.85 eV to 2.26 eV, ε₁ is negative for one polarisation and positive for another, and that is the widest of several such stretches. But to count as hyperbolic it has to be larger in size than ε₂ in both, and no such range is 0.05 eV wide. Within that stretch it comes nearest at 2.08 eV, where ε is −9.1 + 22i across c and 3.1 + 21i along c.", "The remaining notes are on the crystal's structure and ground state.", "The crystal lies 16 meV per atom above another structure of this formula, one from our own calculations in space group Fm-3m."]}, "run_times": {"this_property": ["r²SCAN single point with independent-particle optics (8 atoms, 432 k-points, 144 bands, k·p interpolation between the k-points): 1.9 min on 4 vCPUs (AMD EPYC)."]}}